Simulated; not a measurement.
{"formula": "Li2Mg2(SO4)3", "space_group": "Pbcn", "property": "point defect", "of": {"defect": "Mg vacancy"}, "method": {"name": "r²SCAN supercell at one k-point, searched from several starting structures in PBEsol, corrected for its size, and set against HSE06's band edges", "program": "VASP 6.6.1, with our DFT code for the band edges and the permittivity, and pydefect 0.10.1 for the correction", "known_error": "This sort of defect wasn't checked systematically, but donors' levels deeper than 0.1 eV were 0.4 eV from measured ones on average, and anion vacancies' 0.6 eV, and localised holes were up to 0.8 eV too deep; formation energies were 0.5 eV off for Schottky and Frenkel pairs, nearly all in halides, and a like calculation of neutral oxygen vacancies was 0.8 eV off."}, "notes": ["Charges from +2 to −2 were calculated, in a supercell of 76 atoms whose images lie 8.6 Å apart. There, at one mean-value k-point, away from Γ, VASP relaxed 55 defect structures with PBEsol, and then, with r²SCAN, the best at each charge that the defect held. A relaxation stops, often at its first step in the second functional, once it is predicted to gain under 4 meV more in the first or 8 meV in the second, and that gain is counted. One that runs out of steps may have up to 50 meV left. The size correction (after Kumagai and Oba) uses a static permittivity of 5.2 to 5.5 by axis.", "The remaining notes are on the crystal's structure and ground state.", "The gap in r²SCAN is typically 20 to 30% too narrow, by our tests."], "caution": "Some of these results are doubtful; see the notes after them.", "structure": {"cell": {"a": 12.143, "b": 8.56, "c": 8.707}, "sites": [["Li", "8d", 0.1808, 0.2146, 0.2233], ["Mg", "8d", 0.1106, 0.2542, 0.5417], ["S", "4c", 0, 0.4528, 0.25], ["S", "8d", 0.1484, 0.1049, 0.8953], ["O", "8d", 0.0353, 0.1483, 0.9305], ["O", "8d", 0.0629, 0.4535, 0.6412], ["O", "8d", 0.0786, 0.3491, 0.332], ["O", "8d", 0.16, 0.0672, 0.3925], ["O", "8d", 0.1819, 0.1671, 0.7432], ["O", "8d", 0.2226, 0.1697, 0.015]], "relaxed_in": "r²SCAN", "starting_structure": "a measured one from the Crystallography Open Database"}, "values": {"host_band_gap_eV": 7.77, "stable_charges": null, "transition_levels": [{"charges": "0/-1", "above_valence_band_eV": null, "below_conduction_band_eV": null}, {"charges": "-1/-2", "above_valence_band_eV": 3.17, "below_conduction_band_eV": 4.59, "kind": "hole localised at the defect"}], "formation_energy_with_fermi_level_at_valence_band_top_eV": {"+2": 3.29, "0": null, "-1": 4.28, "-2": 7.45}, "formation_energy_with_fermi_level_in_mid_gap_eV": -0.32, "growth_for_these_energies": {"favours_the_defect": "most", "chemical_potentials_from_elements_at_0_K_eV": {"Mg": -6.53}, "in_equilibrium_with": ["O₂ gas at 1000 K and 1 bar", "solid Li₂S₂O₇ from the Materials Project", "solid MgS₂O₇ from the Materials Project"]}, "opposite_growth": {"chemical_potentials_from_elements_at_0_K_eV": {"Mg": -3.67}, "in_equilibrium_with": ["elemental S", "solid Li₂SO₄ from the Materials Project", "solid MgO from the Materials Project"], "adds_to_formation_energy_eV": 2.86}, "unpaired_electrons": {"-1": 1, "-2": 0}, "capture_of_a_carrier": {"charge_before": -1, "captures": "electron", "zero_phonon_line_eV": 4.59, "relaxation_energy_eV": 1.72, "mean_phonon_energy_meV": 98, "huang_rhys_factor": 17.5, "classical_barrier_to_nonradiative_capture_eV": 1.21, "emission_peak_if_radiative_eV": 2.88, "emission_width_at_300_K_eV": 0.99}}, "ground_state": {"method": "r²SCAN", "program": "our DFT code", "energy_above_hull_meV_per_atom": 0, "magnetic_order": "none"}, "notes_on_the_results": {"notes": ["Aligned by the mean electrostatic potential, HSE06's valence-band top lies 0.87 eV below r²SCAN's, and its conduction-band bottom 0.40 eV above r²SCAN's, whose gap is 6.50 eV with the supercell's settings. Unless it is said below, a deep level stays put while those edges move, so its depth changes by that edge's shift.", "The level (0/−1) isn't given: a further hole may well be held like the one before it, but this method can't show how deeply. At the level (−1/−2) the hole is localised on a single O (one with 1 S neighbour). Its energy is taken from the orbital that it empties, in the distorted cell with that orbital filled, since r²SCAN would spread it out, and moves with the valence-band top from r²SCAN to HSE06.", "At a charge of −2, its 6 nearest O (at first 2.00 to 2.15 Å away) move by up to 0.6 Å outwards. At a charge of +2, one O atom nearby moves 3.1 Å, into the empty site, and then has 2 O at 1.43 to 1.48 Å, while one other O atom moves 2.6 Å towards the site. At a charge of −1 the defect has the localised hole. 71% of its orbital is on one O, with 21% on another O nearby. The first O's bond to S, of 1.43 Å, lengthens by 0.09 Å. Farther out, three Li at 3.08 to 4.22 Å move most, by 0.21 to 0.24 Å.", "At a charge of −1 the defect can capture an electron from the conduction-band bottom, which frees 4.59 eV. The atoms then move, by 2.3 amu^½ Å in mass-weighted distance, and give 1.72 eV to phonons, so the emission peaks at 2.88 eV. Of that relaxation, 0.49 eV is the correction for the cell's size, mostly for the ions' polarisation beyond it. The motion and its forces are only those within the cell. By the forces that set off that motion, the phonons' mean energy is 98 meV, and so the Huang–Rhys factor is 18. That makes the band 0.97 eV wide at half its height in the cold, and 0.99 eV at 300 K. The two states' parabolas cross 1.2 eV up, which is the classical barrier to capture without light. Any error in HSE06's gap passes into these energies. Stiff modes rule the phonons' mean energy, so the Huang–Rhys factor is a lower bound. The electron is taken from its band's edge, though by this method it first traps itself in this crystal, by 1.67 eV, which would lower the zero-phonon line by as much. In our tests in GaN, this method's emission peaks were 0.15 to 0.9 eV too low.", "At a charge of +2 and 0 at least one starting structure didn't settle, or rearranged the whole cell, and is left out. At a charge of 0 or above, the vacancy's holes can bond the anions around it in many ways. So further starting structures brought those anions together, or moved one towards the empty site. The most promising new structures, if any, were also relaxed in r²SCAN, and count where it finds them clearly lower. A still lower one isn't ruled out.", "These further numbers aren't settled. A state at a charge of 0 isn't counted, since this method can't put a further, loosely held hole on the same footing as the trapped first one. If it is counted, then by r²SCAN's own states, at +2, +1, 0, −1 and −2, without the trapped one, (+2/0) lies 0.47 eV above the valence-band top, and (0/−1) lies 1.20 eV above the valence-band top.", "With the Fermi level at the valence-band top, Li on Mg's site and a distant vacancy of Li together cost 1.5 eV less, so there this vacancy may turn into such a pair. By this method a hole also traps itself in the perfect crystal, by 1.05 eV, so no more than the rest of its depth binds it to the defect. Whether a charge more positive than 0 is stable isn't known, since that turns on an energy that this method can't give.", "These numbers aren't settled, and are only for information. The charges that came out stable are +2, −1 and −2. With the Fermi level at the valence-band top, the formation energy came out at 4.07 eV at a charge of +1 and 4.03 eV or less at 0. A bound isn't a run's energy, but that of the next charge with a weakly bound carrier added. Counted from the valence-band top, the runs put the level (+2/−1) at 0.33 eV.", "O₂ is taken as no richer than at 1000 K and 1 bar, and all else is at 0 K. With the Fermi level less than 4.04 eV below the conduction-band bottom its energy is below zero, so it would form until it had pushed the Fermi level back.", "The size correction reaches 1.6 eV, so the energy at a charge of −2 is less sure. Only the nearest neighbours are listed, so longer bonds may be left out. HSE06 often makes so wide a gap too narrow, by a few tenths of an eV or, in the widest, by over 2 eV, so levels may lie further from one edge or both than is given, and one just inside the true gap may be missed. The edges' error also passes into the formation energies of charged states, and of those with a shallow or localised carrier."]}, "run_times": {"this_property": ["Our DFT code, r²SCAN single point (76 atoms, 18 k-points): 9 s on 16 vCPUs (AMD EPYC).", "Our DFT code, HSE06 single point (76 atoms, 8 k-points): 5.8 min on 32 vCPUs (Intel Xeon).", "Our DFT code, r²SCAN single point with band energies (76 atoms, 24 k-points, bands at 4 k-points): 12 s on 16 vCPUs (AMD EPYC).", "Our DFT code, r²SCAN DFPT Γ-point phonons, permittivity and Born charges with their ground state (76 atoms, 18 k-points, further k-points of its own for the field's response): 9.7 min on 16 vCPUs (Intel Xeon).", "pydefect, finite-size charge corrections, 50 runs: 2 to 6 s each on 4 vCPUs, summing to 2.5 min.", "Its runs, timed or not, include those on the perfect crystal, and any on an element, but not those behind its hull of competing phases."]}}